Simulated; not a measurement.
{"material": "Pm-3m TiRe(110) on Fm-3m Rh(110)", "family": "joints between two conductors", "design": {"substrate": "Rh", "film": "TiRe", "fit": 1}, "method": "One abrupt interface between two stoichiometric slabs in vacuum, at 0 K, with the film strained to the substrate. Indices are on the axes of each space group's standard setting. Each crystal was relaxed beforehand in r²SCAN+rVV10 in VASP. The learned potential PET-MAD ranked its faces and endings, and with D3 chose the arrangement, and but for magnetic metals and some other magnets set the film's thinning and inner displacements and each slab's far face, which DFT holds as they are. r²SCAN+rVV10 in our DFT code (PAW, 480 eV, dipole correction) relaxed up to 6 Å on each side of the interface, and the same atoms of each slab alone, for up to three pairs of endings. The values are those of the pair with the highest work of separation less the cost of its two cuts, which is the potential's less what the bare slabs gain in DFT.", "check_against_measurements": {"summary": "The works were compared with published values for 30 pairs. The 6 pairs of solid elements, whose values rest on estimated surface energies, were 0.27 J/m² off (root mean square), but the 24 of a metal on a carbide, nitride or boride, mostly measured as liquid drops and then raised by 28% (the median by which the solid metals' calculated surface energies exceed their liquids' measured surface tensions), were 1.3 J/m² too high on average, and their differences hardly beat predicting none (1.15 against 1.26 J/m²). The work functions of 41 faces, nearly all of elements, were 0.31 eV off, and 0.11 eV too low on average. Works between other compounds, and the distance, are unchecked. About a fifth of the library was added after this comparison: most of its magnets, ordered alloys and semimetals, every crystal of over 24 atoms, and those with Pr, Nd or a noble gas.", "properties": {"work of separation": {"bar": "missed, with an error in a change of 1.18 J/m², against a bar of 0.45 and 1.44 for predicting no change", "least_change_taken_as_resolved": "1.45 J/m²"}, "contact potential": {"bar": "missed, with an error in a change of 0.41 eV, against a bar of 0.30 and 0.82 for predicting no change", "least_change_taken_as_resolved": "0.45 eV"}}}, "warnings": ["Nothing tests how far the two crystals would react in time, or whether this interface could be grown. Other faces, endings or oxygen contents can give very different values."], "substrate": {"formula": "Rh", "space_group": "Fm-3m", "lattice_lengths_A": [3.795, 3.795, 3.795], "face": "(110)", "cells_in_the_ending": 1, "outer_planes_before_relaxing": "Rh, Rh at 1.3 Å, Rh at 2.7 Å", "bare_work_function_eV": 4.55}, "film": {"formula": "TiRe", "space_group": "Pm-3m", "lattice_lengths_A": [3.097, 3.097, 3.097], "face": "(110)", "cells_in_the_ending": 1, "outer_planes_before_relaxing": "TiRe, TiRe at 2.2 Å", "on_the_relaxed_bare_face": "each element's outermost atom lies at a depth of 0.0 Å for Re and 0.0 Å for Ti", "note": "The lattice lengths are the unstrained crystal's, and the bare levels the strained film's.", "bare_work_function_eV": 4.78}, "fit": "3 cells of TiRe(110) on 4 of Rh(110), with [1-11] along [1-10], in 40.7 Å² and 72 atoms; the film is strained by +0.0% and +0.0% in the plane and +0.2% along its normal", "values": {"work_of_separation_J_per_m2": 5.34, "shortest_distance_across_A": 2.42, "contact_potential_eV": 0.23}, "standard_errors": {}, "definitions": {"work_of_separation_J_per_m2": "The energy to part the interface into two relaxed slabs, with the film still strained.", "shortest_distance_across_A": "The shortest distance between an atom of the substrate and one of the film.", "contact_potential_eV": "The film's work function less the substrate's, on the bare faces that join."}, "search": ["the learned potential PET-MAD, with D3's dispersion, relaxed 32 placings, and has a work of separation of 5.80 J/m² for this one", "TiRe ends, before relaxing and in one cell of its face, in TiRe, TiRe at 2.2 Å"], "other_endings": [], "bonding": "shortest distance across 2.42 Å (Re–Rh, the film's atom first); contacts within 1.17 times their covalent radii and 0.7 Å of both atoms' shortest: Re–Rh 14.7 per nm² at 2.42–2.74 Å, Ti–Rh 14.7 per nm² at 2.43–2.86 Å", "structure": {"cell_A": [[5.366, 0.0, 0.0], [0.0, 7.589, 0.0], [0.0, 0.0, 38.4]], "symbols": "Rh Rh Rh Rh Rh Rh Rh Rh Rh Rh Rh Rh Rh Rh Rh Rh Rh Rh Rh Rh Rh Rh Rh Rh Rh Rh Rh Rh Rh Rh Rh Rh Rh Rh Rh Rh Ti Re Ti Re Ti Re Ti Re Ti Re Ti Re Ti Re Ti Re Ti Re Ti Re Ti Re Ti Re Ti Re Ti Re Ti Re Ti Re Ti Re Ti Re", "substrate_atoms": 36, "positions_from_the_learned_potential_A": [[0.01, 7.59, 7.47], [1.34, 1.9, 8.68], [2.68, 0.0, 10.04], [1.34, 1.9, 11.41], [0.0, 0.0, 12.7], [1.34, 1.9, 14.05], [5.35, 7.58, 15.38], [1.35, 1.89, 16.74], [0.13, 0.05, 18.01], [0.01, 3.79, 7.47], [1.34, 5.69, 8.68], [2.68, 3.8, 10.04], [1.34, 5.69, 11.41], [0.0, 3.79, 12.7], [1.34, 5.69, 14.05], [0.01, 3.81, 15.38], [1.32, 5.72, 16.79], [5.25, 3.74, 17.99], [2.69, 7.59, 7.47], [4.03, 1.9, 8.68], [0.0, 0.0, 10.04], [4.03, 1.9, 11.41], [2.68, 0.0, 12.7], [4.02, 1.9, 14.05], [2.67, 7.58, 15.4], [4.01, 1.9, 16.72], [2.8, 7.57, 18.05], [2.69, 3.79, 7.47], [4.03, 5.69, 8.68], [0.0, 3.8, 10.04], [4.03, 5.69, 11.41], [2.68, 3.79, 12.7], [4.03, 5.69, 14.05], [2.69, 3.81, 15.41], [4.04, 5.69, 16.78], [2.57, 3.79, 18.03], [1.8, 4.25, 30.93], [0.91, 6.78, 30.85], [0.01, 5.52, 28.73], [2.7, 5.52, 28.79], [1.8, 4.25, 26.58], [0.91, 6.78, 26.57], [0.01, 5.51, 24.38], [2.69, 5.51, 24.39], [1.83, 4.27, 22.19], [0.85, 6.76, 22.18], [0.02, 5.54, 19.91], [2.71, 5.56, 19.9], [3.59, 6.78, 30.93], [2.69, 1.72, 30.85], [1.8, 0.46, 28.73], [4.49, 0.46, 28.79], [3.59, 6.78, 26.58], [2.7, 1.72, 26.57], [1.79, 0.45, 24.4], [4.47, 0.45, 24.41], [3.54, 6.76, 22.24], [2.7, 1.73, 22.22], [1.68, 0.52, 20.14], [4.37, 0.41, 20.14], [0.01, 1.72, 30.93], [4.48, 4.25, 30.85], [3.59, 2.99, 28.73], [0.91, 2.99, 28.79], [0.01, 1.72, 26.58], [4.49, 4.25, 26.57], [3.6, 2.99, 24.39], [0.92, 2.99, 24.4], [0.01, 1.74, 22.28], [4.52, 4.27, 22.14], [3.68, 2.91, 20.04], [0.99, 3.03, 20.07]], "relaxed_positions_A": [[0.01, 7.59, 7.47], [1.34, 1.9, 8.68], [2.68, 0.0, 10.04], [1.34, 1.9, 11.41], [0.0, 0.0, 12.7], [1.34, 1.9, 14.06], [5.35, 7.59, 15.38], [1.34, 1.9, 16.76], [0.12, 0.02, 18.01], [0.01, 3.79, 7.47], [1.34, 5.69, 8.68], [2.68, 3.8, 10.04], [1.34, 5.69, 11.41], [0.0, 3.79, 12.7], [1.34, 5.69, 14.06], [0.01, 3.8, 15.38], [1.33, 5.72, 16.75], [5.24, 3.78, 17.99], [2.69, 7.59, 7.47], [4.03, 1.9, 8.68], [0.0, 0.0, 10.04], [4.03, 1.9, 11.41], [2.68, 0.0, 12.7], [4.02, 1.89, 14.06], [2.67, 7.59, 15.4], [4.0, 1.9, 16.75], [2.8, 7.56, 18.06], [2.69, 3.79, 7.47], [4.03, 5.69, 8.68], [0.0, 3.8, 10.04], [4.03, 5.69, 11.41], [2.68, 3.79, 12.7], [4.02, 5.69, 14.06], [2.69, 3.8, 15.4], [4.03, 5.69, 16.75], [2.56, 3.81, 18.04], [1.8, 4.25, 30.96], [0.91, 6.78, 30.89], [0.02, 5.51, 28.77], [2.7, 5.51, 28.83], [1.81, 4.25, 26.62], [0.91, 6.78, 26.61], [0.02, 5.5, 24.41], [2.7, 5.5, 24.42], [1.84, 4.25, 22.22], [0.88, 6.75, 22.22], [0.03, 5.52, 19.95], [2.72, 5.54, 19.91], [3.59, 6.78, 30.96], [2.7, 1.72, 30.89], [1.8, 0.46, 28.77], [4.49, 0.45, 28.83], [3.59, 6.78, 26.62], [2.7, 1.72, 26.61], [1.8, 0.45, 24.44], [4.48, 0.45, 24.44], [3.57, 6.75, 22.28], [2.71, 1.72, 22.25], [1.71, 0.49, 20.16], [4.4, 0.4, 20.14], [0.02, 1.72, 30.96], [4.49, 4.25, 30.89], [3.59, 2.99, 28.77], [0.91, 2.98, 28.83], [0.02, 1.72, 26.62], [4.49, 4.25, 26.61], [3.6, 2.99, 24.43], [0.92, 2.99, 24.43], [0.02, 1.72, 22.31], [4.52, 4.25, 22.17], [3.69, 2.9, 20.05], [0.99, 2.99, 20.06]], "largest_force_eV_per_A": 0.057}, "run_times": ["structure search with the learned potential PET-MAD and D3 (72 atoms): 107 s on 16 vCPUs (AMD EPYC).", "r²SCAN+rVV10 relaxation of a slab in our DFT code, 3 runs (36 to 72 atoms): 23 to 157 s each on 16 vCPUs (AMD EPYC, Intel Xeon).", "r²SCAN+rVV10 single point of a slab in our DFT code, 3 runs (36 to 72 atoms): 16 to 144 s each on 16 vCPUs (AMD EPYC)."]}